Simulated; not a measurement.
{"formula": "KH2Cl3", "space_group": "C2/c", "property": "orbital make-up of the electronic states", "method": {"name": "r²SCAN, with Löwdin's projections of the states", "program": "our DFT code", "known_error": "In our tests on 61 crystals, our DFT code and VASP agreed within 0.05 eV on a centre and 1 point on a share nine times in ten, but another choice of orbitals often changes a share by 10 to 60% of itself, and typically moves a centre by 0.1 eV, or by 0.3 for an early metal's d and 0.7 for a metal's p."}, "notes": ["Our DFT code projects the states on free atoms' orbitals, made orthogonal by Löwdin's method, and our own script averages over energy, so counts and shares are approximate.", "A shell's centre is the mean energy of the middle 80% of its filled states, over all its element's atoms, and its marks are the means around their 10% and 90% points. Its count includes its share of the bonds, so a formally empty shell has one too.", "Energies are from the valence-band top, and states are counted down to −12 eV, or −17 for K 3p and Cl 3p. A shell may have gaps between its marks, so its centre is a mean and needn't be a level. Weight in a distant band can pull a mark far out, and the centre too.", "The shares of the highest filled and the lowest empty state are means over any states that are degenerate with them. Those within 0.3 eV can differ, since a flatter band nearby can outweigh that state.", "The remaining notes are on the crystal's structure and ground state.", "The gap of a halide in r²SCAN is typically 25 to 35% too narrow, by our tests."], "caution": "Some of these results are doubtful; see the notes after them.", "structure": {"cell": {"a": 10.781, "b": 7.786, "c": 6.987, "beta": 113.14}, "sites": [["K", "4e", 0, 0.2338, 0.25], ["H", "8f", 0.1202, 0.3234, 0.7225], ["Cl", "4e", 0, 0.8337, 0.25], ["Cl", "8f", 0.1957, 0.4404, 0.6678]], "relaxed_in": "r²SCAN", "starting_structure": "a calculated one from the Alexandria database"}, "values": {"filled_shells": {"K 3p": {"electrons_per_atom": 6.0, "centre_eV": -11.33, "lower_mark_eV": -11.4, "upper_mark_eV": -11.3}, "H 1s": {"electrons_per_atom": 0.5, "centre_eV": -4.69, "lower_mark_eV": -5.0, "upper_mark_eV": -4.3}, "Cl 3p": {"electrons_per_atom": 5.5, "centre_eV": -1.21, "lower_mark_eV": -4.4, "upper_mark_eV": -0.2}}, "shares_within_0.3_eV_of_the_valence_band_top_percent": {"Cl 3p": 99, "the rest": 1}, "shares_within_0.3_eV_of_the_conduction_band_bottom_percent": {"H 1s": 9, "Cl 3p": 5, "the rest": 86}, "shares_of_the_highest_filled_state_percent": {"Cl 3p": 100}, "shares_of_the_lowest_empty_state_percent": {"H 1s": 8, "Cl 3p": 3, "the rest": 89}}, "ground_state": {"method": "r²SCAN", "program": "our DFT code", "energy_above_hull_meV_per_atom": 11, "magnetic_order": "none"}, "notes_on_the_results": {"notes": ["The highest energy at which K 3p holds most of the states is −11.27 eV, and the next band begins 6.15 eV above that.", "The rest of the states lies in shells that aren't named, such as most elements' outer s, or in no orbital, as between the atoms. At the conduction-band bottom it is so large that the named shells are a poor description. Most metals' empty p shells aren't projected on, so their neighbours' counts and shares take in part of that weight."]}, "run_times": {"this_property": ["Our DFT code, r²SCAN single point with density of states (12 atoms, 4×4×4 k-mesh, 9×9×9 k-mesh for the density of states): 15 s on 16 vCPUs (Intel Xeon)."]}}